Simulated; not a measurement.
{"material": "amorphous SiO₂/largely crystalline HfO₂ with an oxide layer of 75% In and 25% Ti", "family": "dipole layers between amorphous silica and largely crystalline hafnia", "design": {"dopant": "In", "codopant": "Ti", "share": 25}, "added_cations_1e14_per_cm2": {"In": 5.44, "Ti": 1.81}, "method": "Learned potentials made this structure. NEP89 quenched the two films, and PET-MAD relaxed them, and then, with every mass set to 25 u, melted the middle of the stack at 5000 K, held it at 3200 K for 4.5 ps, cooled it to 1400 K in 9 ps and then to 100 K, and relaxed it. r²SCAN at 500 eV (PAW, Γ point, dipole correction) then relaxed it for up to 12 steps, towards 0.12 eV/Å. Atoms tagged 0 stayed where the potentials put them, and those tagged 2 moved as one body. The undoped stacks' and crystalline oxides' values were calculated beforehand in the DFT code, with the same PAW files. A threshold shift is the vacuum step of a blank, which is the same stack with a layer of HfO₂, less this stack's.", "check_against_measurements": "This method missed its check: for six elements, differences between mean shifts were 0.32 V off, where 0.25 was allowed and predicting no change gives 0.44. That supports a large change's direction, and not its size. The other quantities are unchecked. No measured shift was compared for In. Measured with Ti alone, in other stacks: about +0.25 V for 1 nm of its oxide (Maeng et al., Applied Physics Letters 96, 082905, 2010).", "limits": "There is no silicon channel, gate metal or fixed charge, and the layer was put at the interface by hand. The potentials have no explicit long-range electrostatics. PET-MAD's energies favour large dipoles more than r²SCAN's do, so it probably exaggerates differences between layers. The slab's free faces can set its gap. The melt's height is fixed by an assumed volume for each oxide, which the added thickness mostly repeats.", "note": "This is one small glass. Its step scatters from glass to glass by 0.6 to 1.2 V, depending on the layer, so only the mean of many is a prediction. A state's shares are as the DFT code divides it among the atoms, and another division would give other shares.", "zero_of_the_shifts": "The blank only adds HfO₂ to HfO₂, which should shift nothing, yet its vacuum step lies 0.26 ± 0.05 V from that of the stack with no layer, for an unknown cause. So the zero of these shifts is unsure by about that much, and those from the blank were mostly more negative than the measured ones. This layer's mean shift is negative from the blank and positive from the stack with no layer, so the calculation doesn't show which way it moves a threshold.", "threshold_shift_of_all_cells_V": {"mean": -0.043, "standard_error": 0.065, "cells": 127, "mean_from_the_stack_with_no_layer": 0.22}, "r2SCAN": {"vacuum_step_hafnia_less_silica_eV": -2.1, "slab_gap_eV": 3.212, "highest_filled_state_shares": {"Si": 0.0, "O": 0.95, "Hf": 0.03, "In": 0.02, "Ti": 0.0}, "lowest_empty_state_shares": {"Si": 0.02, "O": 0.5, "Hf": 0.03, "In": 0.33, "Ti": 0.12}, "threshold_shift_V": -0.302, "largest_force_left_eV_per_angstrom": 0.107, "dopants": {"In": {"effective_coordination_number": 4.88, "oxygen_bond_angstrom": 2.14, "share_of_its_oxygens_on_Si": 0.42, "share_of_its_oxygens_on_Hf": 0.47}, "Ti": {"effective_coordination_number": 4.77, "oxygen_bond_angstrom": 1.903, "share_of_its_oxygens_on_Si": 0.3, "share_of_its_oxygens_on_Hf": 0.5}}, "Si_O_Si_bridges": 41, "oxygens_on_one_Si": 14, "O_O_bonds": 0}, "structure_from_the_learned_potentials": {"cell_angstrom": [10.5, 10.5, 29.0], "elements": "Si O O O O O Si Si Si O O Si O O O O Si O Si O O Si Si O O O Si O O Si O O Si Si O Si O Si O O Si Si Si O O O O O Si O O O O O O O O O Si O O O Si O Si O Si O O O Si O Hf Hf Hf O O O O O O O O O O O O Hf Hf Hf O O Hf Hf Hf O Hf Hf O Hf Hf O O O O O Hf O O O Hf Hf O Hf O O O Hf O Hf O O O O O O O O Hf O O O O O O Hf Hf Hf O Hf O O O O O O O In O O In O In O O In O Ti In In O O O O Ti", "tags": "111000101110100101011000000101000111100011001001010100101011011010010101222211222112211111121122212121211122111121112212211112222212212122211122111111111111111111111", "positions_angstrom": [[9.019, 6.616, 11.149], [9.114, 5.478, 9.976], [5.436, 8.139, 12.115], [1.648, 9.165, 5.727], [3.771, 7.743, 5.349], [7.476, 1.032, 5.99], [1.403, 4.321, 16.21], [8.667, 5.42, 8.403], [7.314, 6.002, 15.362], [5.301, 2.146, 14.93], [5.841, 3.501, 11.543], [5.131, 8.196, 6.136], [10.18, 0.215, 10.222], [7.151, 5.95, 8.283], [3.136, 3.356, 7.292], [2.208, 5.741, 16.265], [9.757, 3.975, 6.381], [7.156, 7.023, 14.037], [4.71, 3.02, 7.264], [3.522, 2.452, 10.855], [1.903, 4.142, 9.586], [0.182, 9.459, 6.343], [2.316, 7.725, 6.045], [6.136, 0.165, 8.012], [9.752, 8.157, 6.006], [8.655, 4.036, 7.569], [6.038, 0.501, 6.453], [4.895, 9.645, 10.107], [9.465, 2.635, 5.576], [2.335, 3.572, 11.07], [4.958, 1.707, 6.326], [1.26, 6.576, 5.626], [10.224, 6.617, 6.191], [4.234, 8.59, 11.105], [3.759, 4.384, 14.353], [5.123, 2.551, 10.446], [5.311, 5.685, 12.853], [5.891, 5.716, 7.294], [1.317, 1.88, 8.594], [0.708, 3.971, 7.098], [6.223, 10.434, 9.61], [3.725, 5.414, 13.125], [0.189, 0.71, 8.753], [9.818, 6.382, 7.762], [2.706, 0.534, 16.066], [0.458, 9.828, 7.919], [9.933, 0.17, 5.627], [6.078, 1.246, 10.538], [9.016, 1.282, 6.344], [1.048, 3.092, 11.955], [6.062, 6.858, 6.12], [2.574, 3.226, 16.563], [9.345, 1.273, 7.964], [4.539, 5.926, 8.186], [3.636, 7.485, 10.062], [2.402, 7.455, 7.656], [7.422, 6.609, 11.486], [9.585, 5.311, 5.453], [9.013, 9.698, 10.855], [3.012, 4.824, 11.824], [4.741, 8.423, 7.707], [3.028, 9.027, 12.106], [6.332, 6.905, 12.609], [5.104, 2.772, 8.809], [2.847, 8.379, 13.619], [5.697, 9.625, 5.63], [1.774, 3.389, 8.163], [9.849, 6.199, 12.485], [5.662, 4.224, 6.695], [2.955, 6.771, 13.478], [3.788, 7.325, 8.462], [7.652, 9.773, 9.943], [4.413, 4.59, 23.211], [7.913, 9.842, 23.229], [6.163, 1.925, 22.114], [7.913, 0.81, 21.837], [2.672, 7.495, 19.963], [9.568, 0.889, 16.159], [6.165, 8.548, 23.598], [4.414, 3.337, 21.626], [7.917, 8.591, 21.644], [6.032, 4.76, 19.766], [6.753, 10.265, 15.212], [6.161, 5.737, 23.644], [6.16, 0.491, 23.65], [6.583, 4.556, 15.158], [6.095, 2.235, 20.016], [9.629, 6.16, 18.207], [4.424, 8.875, 19.498], [2.774, 6.305, 18.123], [4.447, 7.424, 18.097], [4.413, 0.809, 21.829], [9.569, 0.949, 18.146], [0.837, 3.489, 19.484], [4.413, 9.844, 23.226], [0.913, 0.811, 21.83], [0.913, 4.591, 23.216], [7.894, 3.666, 19.546], [4.416, 8.589, 21.643], [6.205, 0.945, 18.461], [7.912, 4.589, 23.215], [2.582, 4.73, 19.373], [2.663, 0.494, 23.647], [8.536, 2.54, 13.539], [4.65, 10.247, 17.787], [7.841, 2.256, 18.095], [2.665, 7.18, 22.123], [9.66, 3.298, 23.59], [6.161, 9.979, 19.884], [7.763, 10.204, 17.942], [4.359, 3.57, 19.472], [0.913, 8.779, 19.456], [9.666, 8.55, 23.6], [8.003, 8.86, 19.576], [9.606, 2.253, 19.967], [9.697, 9.999, 19.672], [7.914, 6.065, 21.831], [9.662, 1.928, 22.118], [2.691, 9.982, 19.521], [9.665, 7.181, 22.124], [2.665, 5.738, 23.644], [6.293, 7.398, 19.833], [0.859, 1.993, 18.16], [9.67, 7.424, 19.994], [2.747, 2.226, 19.891], [2.664, 3.298, 23.582], [0.909, 3.338, 21.632], [9.664, 0.493, 23.651], [2.663, 1.927, 22.113], [7.913, 3.338, 21.629], [8.424, 7.785, 17.92], [9.663, 5.738, 23.644], [0.915, 6.062, 21.83], [9.364, 9.028, 15.1], [0.914, 8.588, 21.642], [2.603, 0.91, 18.043], [0.913, 9.844, 23.225], [6.164, 7.18, 22.123], [6.162, 3.296, 23.583], [4.47, 3.641, 16.016], [4.63, 4.942, 17.709], [4.633, 2.302, 17.84], [4.415, 6.063, 21.826], [2.663, 8.55, 23.596], [3.977, 8.935, 14.587], [0.921, 7.252, 18.075], [0.379, 1.158, 13.897], [4.683, 0.121, 15.411], [9.477, 8.118, 10.698], [9.695, 4.763, 19.711], [0.802, 10.254, 15.526], [7.756, 5.213, 18.12], [6.533, 3.239, 13.435], [0.608, 3.923, 14.848], [0.887, 10.027, 17.744], [10.01, 7.344, 14.128], [0.395, 4.515, 17.532], [0.015, 2.8, 13.475], [8.583, 0.459, 14.219], [7.622, 8.741, 16.258], [1.321, 8.604, 14.221], [6.47, 6.837, 16.499], [8.711, 10.019, 12.389], [8.931, 6.155, 15.683], [6.087, 6.13, 18.395]]}, "structure_after_r2SCAN": {"cell_angstrom": [10.5, 10.5, 29.0], "elements": "Si O O O O O Si Si Si O O Si O O O O Si O Si O O Si Si O O O Si O O Si O O Si Si O Si O Si O O Si Si Si O O O O O Si O O O O O O O O O Si O O O Si O Si O Si O O O Si O Hf Hf Hf O O O O O O O O O O O O Hf Hf Hf O O Hf Hf Hf O Hf Hf O Hf Hf O O O O O Hf O O O Hf Hf O Hf O O O Hf O Hf O O O O O O O O Hf O O O O O O Hf Hf Hf O Hf O O O O O O O In O O In O In O O In O Ti In In O O O O Ti", "tags": "111000101110100101011000000101000111100011001001010100101011011010010101222211222112211111121122212121211122111121112212211112222212212122211122111111111111111111111", "positions_angstrom": [[9.002, 6.678, 10.974], [9.111, 5.41, 9.965], [5.445, 8.415, 11.993], [1.648, 9.165, 5.727], [3.771, 7.743, 5.349], [7.476, 1.032, 5.99], [1.399, 4.717, 15.86], [8.667, 5.42, 8.403], [7.33, 6.323, 15.115], [5.352, 2.473, 14.736], [5.891, 3.724, 11.377], [5.131, 8.196, 6.136], [10.176, 0.234, 10.219], [7.151, 5.95, 8.283], [3.136, 3.356, 7.292], [2.196, 6.136, 15.841], [9.757, 3.975, 6.381], [7.265, 7.273, 13.727], [4.71, 3.02, 7.264], [3.56, 2.59, 10.889], [1.925, 4.233, 9.504], [0.182, 9.459, 6.343], [2.316, 7.725, 6.045], [6.136, 0.165, 8.012], [9.752, 8.157, 6.006], [8.655, 4.036, 7.569], [6.038, 0.501, 6.453], [4.797, 9.859, 9.992], [9.465, 2.635, 5.576], [2.399, 3.746, 10.981], [4.958, 1.707, 6.326], [1.26, 6.576, 5.626], [10.224, 6.617, 6.191], [4.199, 8.793, 11.002], [3.706, 4.626, 14.075], [5.152, 2.655, 10.428], [5.324, 5.945, 12.653], [5.891, 5.716, 7.294], [1.317, 1.88, 8.594], [0.708, 3.971, 7.098], [6.21, 10.548, 9.612], [3.729, 5.691, 12.883], [0.189, 0.71, 8.753], [9.818, 6.382, 7.762], [2.66, 1.026, 15.636], [0.458, 9.828, 7.919], [9.933, 0.17, 5.627], [6.112, 1.348, 10.584], [9.016, 1.282, 6.344], [1.078, 3.321, 11.814], [6.062, 6.858, 6.12], [2.569, 3.662, 16.355], [9.345, 1.273, 7.964], [4.539, 5.926, 8.186], [3.672, 7.579, 10.054], [2.402, 7.455, 7.656], [7.388, 6.829, 11.202], [9.585, 5.311, 5.453], [9.058, 9.632, 10.724], [3.057, 5.076, 11.582], [4.741, 8.423, 7.707], [3.002, 9.304, 11.96], [6.348, 7.147, 12.363], [5.104, 2.772, 8.809], [2.771, 8.628, 13.445], [5.697, 9.625, 5.63], [1.774, 3.389, 8.163], [9.769, 6.406, 12.366], [5.662, 4.224, 6.695], [2.954, 7.04, 13.224], [3.788, 7.325, 8.462], [7.61, 9.848, 10.014], [4.352, 5.198, 22.762], [7.852, 10.45, 22.78], [6.101, 2.533, 21.665], [7.852, 1.418, 21.387], [2.604, 8.093, 19.498], [9.551, 1.41, 15.708], [6.103, 9.156, 23.149], [4.353, 3.945, 21.177], [7.855, 9.199, 21.194], [5.966, 5.352, 19.398], [6.67, 10.529, 14.619], [6.099, 6.345, 23.194], [6.098, 1.099, 23.201], [6.614, 4.866, 14.915], [6.056, 2.823, 19.566], [9.545, 6.67, 17.701], [4.38, 9.417, 19.028], [2.701, 6.83, 17.662], [4.4, 7.901, 17.685], [4.352, 1.417, 21.38], [9.489, 1.48, 17.673], [0.765, 4.056, 19.05], [4.351, 10.452, 22.777], [0.851, 1.419, 21.38], [0.851, 5.199, 22.767], [7.835, 4.19, 19.102], [4.354, 9.197, 21.193], [6.17, 1.456, 18.033], [7.85, 5.197, 22.765], [2.524, 5.318, 18.955], [2.602, 1.102, 23.198], [8.538, 2.731, 13.17], [4.767, 10.654, 17.257], [7.78, 2.763, 17.646], [2.603, 7.788, 21.674], [9.598, 3.906, 23.14], [6.11, 10.564, 19.478], [7.708, 10.697, 17.464], [4.298, 4.129, 19.065], [0.862, 9.322, 18.999], [9.605, 9.158, 23.15], [7.95, 9.416, 19.15], [9.53, 2.835, 19.524], [9.632, 10.566, 19.211], [7.852, 6.673, 21.382], [9.601, 2.536, 21.669], [2.696, 10.578, 18.999], [9.603, 7.789, 21.675], [2.603, 6.346, 23.195], [6.199, 7.989, 19.44], [0.766, 2.509, 17.759], [9.629, 8.021, 19.535], [2.662, 2.831, 19.465], [2.603, 3.906, 23.132], [0.847, 3.946, 21.183], [9.603, 1.101, 23.202], [2.602, 2.535, 21.663], [7.851, 3.946, 21.18], [8.153, 8.189, 17.578], [9.601, 6.346, 23.195], [0.853, 6.67, 21.381], [9.311, 9.391, 15.012], [0.852, 9.196, 21.193], [2.517, 1.546, 17.561], [0.852, 10.452, 22.776], [6.102, 7.788, 21.673], [6.1, 3.904, 23.134], [4.51, 4.026, 15.731], [4.616, 5.405, 17.32], [4.549, 2.731, 17.496], [4.353, 6.671, 21.376], [2.602, 9.158, 23.147], [3.823, 9.182, 14.501], [0.847, 7.772, 17.611], [0.351, 1.307, 13.479], [4.628, 0.451, 15.046], [9.515, 8.106, 10.359], [9.624, 5.34, 19.253], [0.782, 10.584, 15.188], [7.663, 5.657, 17.683], [6.581, 3.492, 13.257], [0.609, 4.137, 14.576], [0.821, 10.544, 17.316], [9.791, 7.92, 13.679], [0.361, 5.006, 17.131], [-0.003, 2.998, 13.245], [8.586, 0.686, 13.881], [7.409, 9.136, 15.895], [1.23, 8.879, 13.951], [6.344, 7.219, 16.07], [8.937, 9.702, 12.347], [8.911, 6.538, 15.501], [6.048, 6.669, 18.024]]}, "run_times": ["melt and quench of 2 cells with the learned potential PET-MAD, 64 runs (165 atoms): 2,012 to 5,506 s each on 4 vCPUs (AMD EPYC, Intel Xeon).", "r²SCAN relaxation, 127 runs (165 atoms): 102 to 1,129 s each on 16 vCPUs (AMD EPYC, Intel Xeon).", "HSE06 single point, 4 runs (165 atoms): 474 to 1,427 s each on 16 vCPUs (AMD EPYC, Intel Xeon)."]}